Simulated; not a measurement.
{"formula": "Ni5SbAs", "space_group": "P4/mmm", "property": "magnetic ground state among collinear orders", "method": {"name": "r²SCAN", "program": "dft", "known_error": "On metals of V to Ni other than oxides and halides in our tests, it told rightly whether a magnet has a net moment or is an antiferromagnet in 82 of 96, made strong magnets' net moments 14% too large on average, and gave moments to 13 of 22 that have no magnetic order. Its competing phases and elements may have used any of our builds. Put on one zero, their energies agreed within 0.13 meV per atom in nine of ten, but about one magnetic run in fifty ended in another state."}, "notes": ["The moments are spins alone, and a site's is that within a sphere whose radius is about 0.4 of its atom's shortest bond.", "A label such as Ni1 counts that element's sites, in the structure's order.", "The values with spin–orbit coupling rest on a further run, with no atom moved and the spins started along c. All the others leave it out.", "Moments that are too large can reverse the polarisation's sign, as they do in iron.", "In our tests r²SCAN made most magnetic metals' net moments too large, a few by over half. A weak moment can be several times too large, and even a large one may not be real."], "caution": "Some of these results are doubtful; see the notes after them.", "structure": {"cell": {"a": 3.761, "c": 6.345}, "sites": [["Ni", "1a", 0, 0, 0], ["Ni", "4i", 0, 0.5, 0.283], ["Sb", "1c", 0.5, 0.5, 0], ["As", "1b", 0, 0, 0.5]], "relaxed_in": "r²SCAN", "starting_structure": "a calculated one from the Alexandria database"}, "values": {"magnetic_order": "ferromagnetic", "kind_of_order_is_decided_in_this_method": false, "net_moment_μB_per_formula_unit": 0.46, "magnetisation_T": 0.06, "site_moments_μB": {"Ni1": 0.03, "Ni2": 0.11}, "spin_polarisation_at_fermi_level_percent": -5, "with_spin_orbit": {"net_spin_moment_μB_per_formula_unit": 0.0}, "without_it_on_the_same_k_points": {"net_spin_moment_μB_per_formula_unit": 0.17}, "list_of_orders": [{"order": "parallel spins", "energy_meV_per_magnetic_atom": -2.9}, {"order": "no moments", "energy_meV_per_magnetic_atom": 0}]}, "ground_state": {"method": "r²SCAN", "program": "dft", "energy_above_hull_meV_per_atom": 12}, "notes_on_the_results": {"notes": ["By their coarse meshes of k-points, the list's energies can be several meV off.", "The polarisation is averaged over about 0.1 eV, and is negative since it favours the minority spin.", "The magnetic order is undecided, since the lowest states are too close to rank with confidence. One of them has a net moment of 0.8 μB per formula unit, and the values are for another. DFT often gives a metal weak moments that the real one lacks, so this one's may not be real.", "This is the lowest state found from eight collinear starts. The list's distances and energies, per magnetic atom, are from rougher runs with fewer k-points, on the structure relaxed from parallel spins. With the two compared states relaxed and with the full k-points, the best other state lies 0.7 meV per magnetic atom higher. The atoms that count as magnetic here are 4/5 of the Ni.", "Its states at the Fermi level have no value with spin–orbit coupling, since the ground state and the further runs with it and without it don't all have the same net moment, which may or may not be the coupling's doing.", "The moments vanish in a run with spin–orbit coupling, so the magnetic order that is given may exist only without it."]}}